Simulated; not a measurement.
{"title": "A matched pair for the selective deposition of HfO₂: HfCp(OMe)₃, with no inhibitor, on Cu(111) and on hydroxylated Si₃N₄", "precursor": "HfCp(OMe)₃ [(cyclopentadienyl)trimethoxohafnium]", "series": ["Selective deposition: each precursor, with no inhibitor, on two surfaces. The first is bare Cu(111), and the second is β-Si₃N₄(0001) with 6.0 OH and 6.0 NH per nm²", "Selective deposition: HfCp(OMe)₃ [(cyclopentadienyl)trimethoxohafnium], with no inhibitor, on two surfaces. The first is bare Cu(111), and the second is each member in turn"], "method": "Plane-wave PAW DFT, on periodic slabs. Learned potentials quenched any glass and proposed the poses and paths, and r²SCAN+rVV10 refined the lowest, so it gives the structures, bond lengths and charges. The other functionals' energies are single points on those structures, with hybrids only where the slab has a gap. A lower pose or path may exist, and only a few sorts of first reaction were searched.", "known_errors": "Such calculations failed our test of whether they predict a measured selectivity. A kinetic rule, which we fixed beforehand, turned their energies into a call of growth on one surface, on the other, or with no selectivity. It was right for 22 of 50 published cases (44%), where always saying “no selectivity” is right for 25. Of the 25 selective cases it got 6 and had 3 backwards, and it called 9 of the other 25 selective. Where all the functionals agreed it was right for 19 of 38. On 24 further cases it got 11, as does that same guess. This tests the slabs, the energies and that rule together, and says nothing of any one energy's accuracy. The simpler comparisons of rates that are given here weren't tested themselves, and neither they nor the methods' agreement should be read as a forecast of whether or where a film grows. Each surface is one small, ideal patch, which is taken to stay as it is. A rate is that of the most reactive site that was found, however scarce, so a face with few such sites can seem as reactive as one with many. Steps, grain boundaries, dirt, later reactions, the precursor's decomposition in the gas and the growth of nuclei are left out, so a ratio of first steps' rates isn't a film's selectivity. This method's transition states missed our check against measurements: r²SCAN+rVV10 put 18 of 19, mostly of small molecules on silicon and metals, lower against the gas than experiments do, and was off by 0.38 eV on average (76% of their mean size, or 3.7 decades in a rate at 250 °C), and rev-vdW-DF2 by 0.30 eV (59%). A second check judged r²SCAN+rVV10's mean errors by pass marks that we fixed beforehand. Its measurements are mostly of small molecules, and its desorptions mostly of weakly bound ones, near 200 K. The 55 free-energy barriers to desorption from metals were 22% off, mostly too high, which passes, but is no better than guessing one value for all (rev-vdW-DF2 was 30% off, mostly too low, and misses). Without Au and Ag r²SCAN+rVV10's error is 32%, which would miss. The 31 on bare oxides and graphite were 18% off, which passes (rev-vdW-DF2 was 29% off, and misses). The 20 prefactors of desorption were 1.5 decades off, mostly too high, which only just passes, but is no better than guessing one value for all. The 16 free-energy barriers to a first reaction on metals were 26% off, mostly too low, which misses (rev-vdW-DF2 was 26% off, mostly too low, and misses). The 14 free-energy barriers to a layer's decomposition on metals were 51% off, mostly too high, which misses, and is no better than guessing one value for all (rev-vdW-DF2 was 50% off, and misses). The worst was four times too high, in a perfect layer that left its fragments no free site, and 3 more layers gave no value. The 10 chances that a precursor reacts at a collision were 4.2 decades off, too high in 8, which misses, and is no better than guessing one value for all (rev-vdW-DF2 was 4.0 decades off, too high in 8, and misses). About half of those references are our estimates from the dose that saturates a face, whereas the calculation is for its best site. The 12 chances that H₂ or CH₄ reacts at a collision with a metal were 1.6 decades off, too high in 12, which passes (rev-vdW-DF2 was 1.0 decades off, too high in 10, and passes). The 43 full layers' densities were 27% off, which misses. On metals the outcome was right for 42 of 43 molecules that react on heating, and 18 of 27 that leave whole, which misses. Another 5 of its slowest cases hadn't ended. No rate was checked for a precursor of Mo, Ru or Hf, on a native oxide, or for any precursor on a layer. The hydroxylated Si₃N₄ slab isn't in its lowest form. The values here count from the slab as it was prepared, unless they say otherwise.", "definitions": "Energies are electronic ones, in eV, with no zero-point term. A binding energy, a top and a reaction energy count from the surface and the molecule apart, and are negative where they lie lower. A reaction's top is its highest saddle, or what stands in for one, and its products may lie higher still. Its barrier is that top above the whole molecule's bound state, as it's given. No barrier was searched between that state and the gas or a path's start, so the desorption barrier is taken as the binding's size. A reaction's values are those of the site where its path was followed, and its product may lie lower at another. A table of the fastest reaction's rates takes each method's own fastest at each temperature. A star marks what is bound to the surface, and ·H a molecule or ligand that has taken up a hydrogen.", "rates": {"about": "Rates are by transition-state theory, from each named method's energies on r²SCAN+rVV10's structures, with a value for each temperature. The spread is the range of the methods' logarithms. rev-vdW-DF2 and optB88-vdW are close kin, so their agreement shows little. Gases are ideal, with their translation, rigid rotation, symmetry number and spin. Calculated vibrations are r²SCAN+rVV10's harmonic ones, of the whole molecule and of the surface's light atoms that it engages. A small imaginary one counts as real, and any under 50 cm⁻¹ is raised to that. Estimated vibrations come from a rule of ours, which turns a gas's rigid motions into soft vibrations and is fitted to calculated ones, so their prefactors are only typical ones. On 919 calculated states, most of them outside that fit, it misses the free energy's thermal part by 12% on average (about 13-fold in a rate at 280 °C), and by far more with bulky ligands, so it's shifted to match a like calculated state where there is one. Every site is taken to cover 0.2 nm², to match the calculated one, to ignore its neighbours and to trap each molecule that strikes it while it's empty. Desorption follows from that by detailed balance. “At once” marks a constant over kT/h, about 10¹³ s⁻¹, where this theory fails and no spread is given. A reaction's rate is how fast an unreacted site is converted for good, if that were its only reaction. A product can fall back until its by-product leaves, or until a further step uses it up, which is assumed to take a second. Only the time that a site spends unreacted is counted, so a rate can exceed that step's. An H atom that splits off an arriving molecule on a metal is assumed not to return. The rate includes the wait for a molecule, so it can't exceed the collisions, and methods that all reach that limit may still differ on the barrier. Tunnelling, other conformers and a weakly bound molecule's free gliding are left out, so the spread isn't the whole error. These are single steps on an ideal face, and not rates of growth.", "celsius": [150, 250, 350], "pressures_Pa": {"precursor": 10}}, "surfaces": {"Cu(111)": {"is": "bare Cu(111)", "work_function_eV": {"r²SCAN+rVV10": 4.93}}, "hydroxylated Si₃N₄": {"is": "β-Si₃N₄(0001) with 6.0 OH and 6.0 NH per nm²", "note": "The crystal's own narrow channels run straight through the slab, to its held back. Its lowest empty level lies at its back.", "slab's_band_edges_from_the_vacuum_eV": {"r²SCAN+rVV10": {"highest_filled": -6.61, "lowest_empty": -1.92}, "HSE06-D3(BJ)": {"highest_filled": -7.25, "lowest_empty": -2.17}}}}, "precursor_on_the_clean_surfaces": {"Cu(111)": {"cell": "0.88 nm², 64 atoms before the gas, 4×4 k-points and 540 eV", "whole_molecule": {"held_by": "2 bonds between its Hf and the face's Cu and 2 bonds between its O and the face's Cu", "shortest_distances_Å": {"its Hf to the face's Cu": 2.89, "its O to the face's Cu": 2.01}, "its_most_stretched_bond": "Hf–O, by 8%", "bader_charge_of_the_bound_molecule_e": -0.11, "binding_energy_eV": {"r²SCAN+rVV10": -1.34, "rev-vdW-DF2": -0.82, "optB88-vdW": -1.05, "spread": "0.52 eV (39%)"}, "vibrations": "calculated", "desorption": {"log10_prefactor_per_second_at_250_C": 20.2, "log10_rate_constant_per_second": {"r²SCAN+rVV10": [5.1, 8.0, 10.0], "rev-vdW-DF2": [11.3, 13.0, "at once"], "optB88-vdW": [8.6, 10.8, 12.3], "spread": [6.2, 5.0, null]}}}, "fastest_reaction_by_r²SCAN+rVV10_at_250_C": {"equation": "HfCp(OMe)₃ → Hf(OMe)₃* + C₅H₅*", "doubts": ["Some of these results are doubtful; see the notes after them."], "sort": "scission of its Hf–C₅H₅ bond", "lengths_at_its_top_Å": {"Hf–C, parting": 3.68}, "bader_charge_of_the_gas's_atoms_at_its_end_e": 0.06, "barrier_eV": {"r²SCAN+rVV10": 0.76, "rev-vdW-DF2": 0.79, "optB88-vdW": 0.84, "spread": "0.08 eV (11%)"}, "top_eV": {"r²SCAN+rVV10": -0.57, "rev-vdW-DF2": -0.03, "optB88-vdW": -0.21, "spread": "0.54 eV (95%)"}, "reaction_energy_eV": {"r²SCAN+rVV10": -1.65, "rev-vdW-DF2": -1.14, "optB88-vdW": -1.29, "spread": "0.51 eV (31%)"}, "vibrations": "calculated", "log10_prefactor_per_second_at_250_C": 12.6, "notes_on_the_results": {"doubts": ["On its path the molecule comes near its periodic image, so the values include that contact."]}}, "log10_rate_of_the_fastest_reaction_per_site_per_second": {"r²SCAN+rVV10": [3.0, 1.6, -0.4], "rev-vdW-DF2": [-3.5, -3.6, -4.5], "optB88-vdW": [-1.3, -1.9, -3.3], "spread": [6.5, 5.2, 4.1]}, "other_reactions": [{"equation": "HfCp(OMe)₃ → Hf(C₅H₅)(OMe)₂* + OMe*", "doubts": ["Some of these results are doubtful; see the notes after them."], "r²SCAN+rVV10": {"top_eV": -0.75, "reaction_energy_eV": -1.08}, "notes_on_the_results": {"doubts": ["At 250 °C its product mostly falls back.", "On its path the molecule comes near its periodic image, so the values include that contact.", "Its reaction energy is that of a lower form of the product, to which no way was calculated."]}}, {"equation": "HfCp(OMe)₃ → C₈H₁₃HfO₃* + H*, by C–H scission", "doubts": ["Some of these results are doubtful; see the notes after them."], "r²SCAN+rVV10": {"top_eV": -0.17, "reaction_energy_eV": -1.22}, "notes_on_the_results": {"doubts": ["On its path the molecule comes near its periodic image, so the values include that contact.", "Its reaction energy is that of a lower form of the product, to which no way was calculated."]}}]}, "hydroxylated Si₃N₄": {"cell": "1.50 nm², 150 atoms before the gas, 1×1 k-points and 540 eV", "whole_molecule": {"held_by": "1 bond between its Hf and the face's O and 4 hydrogen bonds between its O and the face's H", "shortest_distances_Å": {"its Hf to the face's O": 2.34, "its O to the face's H": 1.72}, "its_most_stretched_bond": "Hf–O, by 5%", "bader_charge_of_the_bound_molecule_e": 0.04, "binding_energy_eV": {"r²SCAN+rVV10": -1.26, "rev-vdW-DF2": -1.02, "optB88-vdW": -1.33, "HSE06-D3(BJ)": -1.21, "ωB97M-V": -1.29, "spread": "0.31 eV (25%)"}, "vibrations": "calculated", "desorption": {"log10_prefactor_per_second_at_250_C": 21.8, "log10_rate_constant_per_second": {"r²SCAN+rVV10": [7.6, 10.3, 12.1], "rev-vdW-DF2": [10.4, 12.6, "at once"], "optB88-vdW": [6.7, 9.6, 11.5], "HSE06-D3(BJ)": [8.2, 10.8, 12.5], "ωB97M-V": [7.1, 9.9, 11.8], "spread": [3.7, 3.0, null]}}}, "fastest_reaction_by_r²SCAN+rVV10_at_250_C": {"equation": "O–H* + HfCp(OMe)₃ → O–Hf(C₅H₅)(OMe)₂* + MeOH", "sort": "exchange of its OMe with the face's O–H", "lengths_at_its_top_Å": {"O–H, parting": 1.17, "H–O, forming": 1.23, "Hf–O, forming": 2.21}, "barrier_eV": {"r²SCAN+rVV10": 0.3, "rev-vdW-DF2": 0.31, "optB88-vdW": 0.3, "HSE06-D3(BJ)": 0.28, "ωB97M-V": 0.32, "spread": "0.04 eV (13%)"}, "top_eV": {"r²SCAN+rVV10": -0.96, "rev-vdW-DF2": -0.72, "optB88-vdW": -1.04, "HSE06-D3(BJ)": -0.92, "ωB97M-V": -0.98, "spread": "0.32 eV (33%)"}, "reaction_energy_with_the_by_product_in_the_gas_eV": {"r²SCAN+rVV10": -0.94, "rev-vdW-DF2": -0.81, "optB88-vdW": -1.04, "HSE06-D3(BJ)": -1.08, "ωB97M-V": -1.07, "spread": "0.27 eV (29%)"}, "desorption_barrier_of_the_by_product_eV": {"r²SCAN+rVV10": 0.72, "rev-vdW-DF2": 0.57, "optB88-vdW": 0.69, "HSE06-D3(BJ)": 0.55, "ωB97M-V": 0.73, "spread": "0.18 eV (25%)"}, "vibrations": "calculated", "log10_prefactor_per_second_at_250_C": 13.1}, "log10_rate_of_the_fastest_reaction_per_site_per_second": {"r²SCAN+rVV10": [4.1, 3.9, 3.0], "rev-vdW-DF2": [3.6, 2.1, 1.0], "optB88-vdW": [4.1, 4.1, 3.5], "HSE06-D3(BJ)": [4.1, 3.8, 2.7], "ωB97M-V": [4.1, 4.0, 3.1], "spread": [0.5, 2.0, 2.5]}, "other_reactions": [{"equation": "O–H* + HfCp(OMe)₃ → O–Hf(OMe)₃* + CpH", "doubts": ["Some of these results are doubtful; see the notes after them."], "r²SCAN+rVV10": {"top_eV": -0.18, "reaction_energy_with_the_by_product_in_the_gas_eV": -0.4, "the_same_with_the_product_settled_to_a_lower_form_which_the_rates_do_not_use_eV": -0.52}, "notes_on_the_results": {"doubts": ["A stretch of its way has no located saddle, and a higher one may lie there."]}}]}}, "comparison": {"about": "These are calculated steps on ideal slabs, and no forecast of whether or where a film grows, even where the methods agree. A rule that we built on such steps called 22 of 50 published cases of selective deposition rightly (44%), where always saying “no selectivity” gets 25. What follows comes from the same states as the rates above. The precursor's uptake is how often an empty site gains it for at least a second. Where the bound molecule stays that long, every collision is assumed to count, less any that a calculated saddle before that state turns back. Otherwise it's the collisions times the chance of its likeliest reaction that leaves its central atom there. It has a range where a product can fall back or carry that atom off, or where the whole molecule, if it ignored its neighbours, would fill most sites but leaves within a second, as the further step that uses that state up takes a second or no time. Where r²SCAN+rVV10 has a by-product leave within that second, its calculated exit is the further step, and gives no range.", "log10_of_the_precursor's_uptake_on_Cu(111)_over_that_on_hydroxylated Si₃N₄": {"r²SCAN+rVV10": [-1.2, "-2.4 to -1.2", "-3.3 to -1.3"], "rev-vdW-DF2": [-7.1, -5.7, "-5.5 to -4.1"], "optB88-vdW": ["-5.4 to -4.4", -6.0, "-6.8 to -4.9"], "spread": [5.9, 4.8, 3.6]}, "at_250_C": "By r²SCAN+rVV10, on Cu(111) the precursor is taken up by reacting (HfCp(OMe)₃ → Hf(OMe)₃* + C₅H₅*), at about 10^2 s⁻¹, or at about 10^3 s⁻¹ if the product of another path (HfCp(OMe)₃ → Hf(C₅H₅)(OMe)₂* + OMe*), which can fall back, is used up at once. On hydroxylated Si₃N₄ the precursor is taken up by reacting (O–H* + HfCp(OMe)₃ → O–Hf(C₅H₅)(OMe)₂* + MeOH), at about 10^4 s⁻¹. Its calculated uptake is at least tenfold faster on hydroxylated Si₃N₄ by all 3 methods. It's over 1 s⁻¹ on both by r²SCAN+rVV10."}, "run_times": {"about": "Measured hours of all the calculations that this pair draws on, most of which other records share. A card is a GPU.", "programs": ["dft", "dft", "PET-MAD-S 1.6.0", "dft-python", "simple-dftd3 1.7"], "r²SCAN+rVV10": {"core_hours": 1500.68}, "rev-vdW-DF2": {"core_hours": 68.1}, "optB88-vdW": {"core_hours": 55.95}, "HSE06-D3(BJ)": {"core_hours": 16.1, "card_hours": 0.01}, "ωB97M-V": {"core_hours": 145.37, "card_hours": 0.01}, "searches, and other runs": {"core_hours": 486.96, "card_hours": 0.2}}}